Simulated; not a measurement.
{"formula": "Cs3CaCd2F9", "space_group": "P-3m1", "property": "spin–orbit splittings at the band edges", "method": {"name": "r²SCAN with spin–orbit coupling", "program": "dft", "known_error": "In our tests on 11 semiconductors with no atom heavier than tellurium, r²SCAN's split-off energies were typically 5% under the measured ones (in Carrier and Wei, arXiv:cond-mat/0403409), while its gaps are usually too narrow, and its spin splittings have had only one test against measurement (Sakano et al., arXiv:1205.3005)."}, "notes": ["The bands, and so the gap, were made self-consistent with spin–orbit coupling, with no atom moved.", "The crystal has an inversion, which with time reversal keeps every level twofold, so no band's spins are split.", "The remaining notes are on the crystal's structure and ground state.", "The gap of a halide in r²SCAN is typically 25 to 35% too narrow, by our tests."], "structure": {"cell": {"a": 6.349, "c": 7.777}, "sites": [["Cs", "1a", 0, 0, 0], ["Cs", "2d", "1/3", "2/3", 0.33], ["Ca", "1b", 0, 0, 0.5], ["Cd", "2d", "1/3", "2/3", 0.833], ["F", "3e", 0.5, 0, 0], ["F", "6i", 0.1671, 0.8329, 0.6674]], "relaxed_in": "r²SCAN", "starting_structure": "a calculated one from the Alexandria database"}, "values": {"r²SCAN_gap_without_the_coupling_eV": 5.27, "r²SCAN_gap_with_the_coupling_eV": 5.27, "valence_top_at": "K", "conduction_bottom_at": "Γ", "valence_spin_splitting_meV": 0, "valence_spin_splitting_coefficient_α_eV_Å": 0, "conduction_spin_splitting_meV": 0, "conduction_spin_splitting_coefficient_α_eV_Å": 0}, "ground_state": {"method": "r²SCAN", "program": "dft", "energy_above_hull_meV_per_atom": 0, "magnetic_order": "none"}, "notes_on_the_results": {"notes": ["Without the coupling, neither edge is a threefold level that lies clear of the other bands, so no split-off energy is given."]}, "run_times": {"this_property": ["r²SCAN+SOC single point with band energies (15 atoms, 36 k-points, with a search for the band edges over many further k-points): 30 s on 16 vCPUs (Intel Xeon)."]}}